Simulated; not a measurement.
{"formula": "Tl2MnGeCl6", "space_group": "R-3", "property": "effective masses", "method": {"name": "r²SCAN+U+rVV10 without spin–orbit coupling or phonons, as the bare bands' conductivity masses, averaged over each edge's carriers at 300 K", "program": "The DFT code and BoltzTraP2 26.3.1", "known_error": "We have no test on magnets, whose masses depend strongly on the functional and the U."}, "notes": ["A carrier's mass is the harmonic mean over directions.", "The distance to the next band is the least at one k-point, among the states within 0.1 eV of the edge.", "The masses are averaged over magnetic domains.", "Spin–orbit coupling on its heavy atoms can change the masses markedly.", "The moments are held in their order, which a real crystal may have lost at 300 K. Another order, even of nearly the same energy, can halve or double a heavy mass.", "These masses can depend strongly on the U, and with the same U two codes differed by a quarter in one of our tests. Real carriers in such a crystal may hop as small polarons, which are left out.", "The remaining notes are on the crystal's structure and ground state.", "In our tests on five chlorides and bromides, the gap in r²SCAN with a U was up to 1.5 eV too narrow.", "r²SCAN+U+rVV10 can choose the wrong magnetic order, or give one to a crystal that really has none."], "structure": {"cell": {"a": 7.232, "c": 17.236}, "sites": [["Tl", "6c", 0, 0, 0.2486], ["Mn", "3a", 0, 0, 0], ["Ge", "3b", 0, 0, 0.5], ["Cl", "18f", 0.0092, 0.4477, 0.749]], "relaxed_in": "r²SCAN+U+rVV10 (U = 1.7 eV on Mn)", "starting_structure": "a calculated one from the Alexandria database"}, "values": {"electron_mass_mₑ": 0.67, "electron_masses_by_direction_mₑ": {"in the ab plane": 0.69, "along c": 0.64}, "electron_density_of_states_mass_mₑ": 1.5, "effective_density_of_conduction_states_at_300_K_per_cm3": 4.7e+19, "distance_to_the_next_conduction_band_of_its_spin_eV": 0.36, "hole_mass_mₑ": 1.2, "hole_masses_by_direction_mₑ": {"in the ab plane": 1.2, "along c": 1.1}, "hole_density_of_states_mass_mₑ": 2.0, "effective_density_of_valence_states_at_300_K_per_cm3": 7.2e+19, "distance_to_the_next_valence_band_of_its_spin_eV": 0.42}, "ground_state": {"method": "r²SCAN+U+rVV10", "program": "dft", "energy_above_hull_meV_per_atom": 41, "magnetic_order": "antiferromagnetic"}, "notes_on_the_results": {"notes": ["The magnetic cell is twice as large as the crystal's primitive cell. That folds the bands, so the next band can be the same one, brought from another wavevector."]}, "run_times": {"this_property": ["r²SCAN+U+rVV10 single point with band energies, 6 runs (20 atoms, 108 k-points, spin-polarised): from 40 s (bands at 56 k-points) to 3.0 min (bands at 320 k-points) on 16 vCPUs, summing to 9.2 min.", "BoltzTraP2, band interpolation and Boltzmann transport (20 atoms, 10 bands, 690 irreducible k-points): 26 s on 4 vCPUs (AMD EPYC).", "Together these used 2.5 vCPU-hours."]}}